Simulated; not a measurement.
{"property": "how strain changes a point defect's energies", "host": "fcc Ag", "formula": "Ag", "defect": "Sn on a site of Ag", "symbol": "Sn_Ag", "method": "Plane-wave PAW DFT, in a supercell of 108 sites with 6×6×6 k-points, Methfessel–Paxton smearing of 0.2 eV and the defect's own symmetry, at 0 K and without vibrations, dispersion or spin–orbit coupling. It started on that site and was rattled and relaxed, and no other site was searched. PBEsol relaxed the atoms to 0.005 eV/Å without strain, and to 0.01 at each strain of the series. r²SCAN and RPBE each moved the atoms again, without strain. Each method has its own lattice and elastic constants, and its cutoff's middle is 390 eV in PBEsol, 450 eV in r²SCAN and 390 eV in RPBE. Each relaxed cell was searched for lower electronic states of that symmetry. A strained one starts from the unstrained structure and magnetic order, so another form may come lower under strain. Dipoles come from the stress less the perfect supercell's, averaged over the defect's own symmetry.", "known_error": "On about 4×4×4 k-points the main method (PBEsol, or RPBE in Fe, Co and Ni) missed 63 measured volumes of solutes and vacancies in elemental metals by just over 25% of their mean size on average, with every clear sign right, which narrowly fails a mark that was set beforehand. It was worst in iron and for both vacancies that were checked, whose contractions came out about twice the measured ones. No compound was checked. The series' departures from straight lines depend on the k-mesh, and are unsure.", "definitions": "Strain and stress are positive in tension. The conventional cell's a lies along x and its b in the plane of x and y, and tensors are listed as xx, yy, zz, yz, xz and xy. The elastic dipole is minus the formation energy's slope in the strain, with the atoms' chemical potentials fixed. The relaxation volume is that energy's slope in the pressure, where 1 Å³ is 6.24 meV/GPa. It's the crystal's change of volume at a fixed number of sites. An atom's listed neighbours are only its nearest, and may leave out bonds that are over about a tenth longer. Under biaxial strain the crystal is a film on the named plane with a free face, and under uniaxial stress a bar along the named direction with free sides, both by linear elasticity.", "notes": ["In this host even 6×6×6 k-points leave a solute's relaxation volume somewhat uncertain. "], "host_crystal": {"space_group": "Fm-3m", "a_b_c_Å": {"PBEsol": [4.054, 4.054, 4.054], "r²SCAN": [4.105, 4.105, 4.105], "RPBE": [4.211, 4.211, 4.211]}, "volume_per_atom_Å3": {"PBEsol": 16.65, "r²SCAN": 17.29, "RPBE": 18.67}, "bulk_modulus_GPa": {"PBEsol": 119, "r²SCAN": 103, "RPBE": 74}, "elastic_constants_in_PBEsol_GPa": {"C11": 144, "C12": 106, "C44": 53}}, "structure_in_PBEsol": {"point_group_within_0.04_Å": "m-3m", "in_words": "One Sn has 12 Ag at 2.90 Å, and lies on a site of Ag, which in the perfect crystal has 12 neighbours at a mean 2.87 Å.", "nearest_atoms_Å": ["Sn 0.00 0.00 0.00", "Ag 0.00 -2.05 2.05", "Ag -2.05 2.05 0.00", "Ag -2.05 0.00 2.05", "Ag 0.00 2.05 2.05", "Ag 2.05 -2.05 0.00", "Ag -2.05 0.00 -2.05", "Ag 0.00 2.05 -2.05", "Ag 2.05 2.05 0.00", "Ag 2.05 0.00 -2.05", "Ag -2.05 -2.05 0.00", "Ag 2.05 0.00 2.05", "Ag 0.00 -2.05 -2.05"]}, "Bader_charges_and_volumes_in_PBEsol": "Sn +0.47 e and 18.1 Å³", "elastic_dipole_eV": {"PBEsol": [4.5, 4.5, 4.5, 0.0, 0.0, 0.0], "r²SCAN": [3.7, 3.7, 3.7, 0.0, 0.0, 0.0], "RPBE": [2.6, 2.6, 2.6, 0.0, 0.0, 0.0]}, "relaxation_volume_Å3": {"PBEsol": 6.1, "r²SCAN": 5.7, "RPBE": 5.6}, "slopes_of_the_formation_energy": {"meV_per_%_of_biaxial_strain": {"(1 1 1)": {"PBEsol": -51, "r²SCAN": -40, "RPBE": -30}}, "meV_per_%_of_strain_under_uniaxial_stress": {"[1 0 0]": {"PBEsol": -7, "r²SCAN": -5, "RPBE": -4}}}, "agreement_of_the_methods": "Each of the defect's volumes and slopes has 3 methods. Of the 2 that aren't close to zero, they agree on every sign, and their range is a median 25% of the largest size.", "series_in_PBEsol": {"hydrostatic_pressure": {"volume_change_%": [-1.5, 0.0, 1.5], "pressure_GPa": [1.87, 0.0, -1.7], "defect": {"change_in_formation_energy_meV": [70, 0, -66], "mean_distance_from_Sn_to_its_12_nearest_Ag_Å": [2.887, 2.901, 2.916]}}, "biaxial_strain_on_(1 1 1)": {"strain_%": [-2.0, -1.0, 0.0, 1.0, 2.0], "stress_GPa": [-4.72, -2.18, 0.0, 1.84, 3.35], "volume_change_per_unit_strain": 1.12, "defect": {"change_in_formation_energy_meV": [108, 55, 0, -44, -84], "mean_distance_from_Sn_to_its_12_nearest_Ag_Å": [2.879, 2.89, 2.901, 2.913, 2.927]}}, "uniaxial_stress_along_[1 0 0]": {"strain_%": [-1.0, 0.0, 1.0], "stress_GPa": [-0.51, 0.0, 0.56], "volume_change_per_unit_strain": 0.15, "defect": {"change_in_formation_energy_meV": [7, 0, -8], "mean_distance_from_Sn_to_its_12_nearest_Ag_Å": [2.9, 2.901, 2.903]}}}, "run_times": ["PBEsol relaxation, in the DFT code (108 atoms): 53 s on 16 vCPUs (AMD EPYC).", "PBEsol relaxation and search for lower states of the perfect supercell, in the DFT code (108 atoms): 148 s on 16 vCPUs (AMD EPYC).", "PBEsol relaxation and search for lower states, in the DFT code (108 atoms): 399 s on 16 vCPUs (Intel Xeon).", "PBEsol relaxations and searches for lower states under strain of the perfect supercell, in the DFT code, 2 runs (108 atoms): 435 to 941 s each on 16 vCPUs (AMD EPYC).", "PBEsol relaxations and searches for lower states under strain, in the DFT code, 2 runs (108 atoms): 654 to 769 s each on 16 vCPUs (Intel Xeon).", "PBEsol relaxations and searches for lower states under strain of the perfect supercell, in the DFT code, in which at least one calculation stopped for want of memory (108 atoms): 2,046 s on 16 vCPUs (AMD EPYC).", "PBEsol relaxations and searches for lower states under strain of the perfect supercell, in the DFT code (108 atoms): 1,536 s on 32 vCPUs (Intel Xeon).", "PBEsol relaxations and searches for lower states under strain, in the DFT code, in which at least one calculation stopped for want of memory (108 atoms): 417 s on 16 vCPUs (AMD EPYC).", "PBEsol relaxations and searches for lower states under strain, in the DFT code (108 atoms): 2,383 s on 32 vCPUs (Intel Xeon).", "r²SCAN relaxation and search for lower states of the perfect supercell, in the DFT code (108 atoms): 431 s on 16 vCPUs (AMD EPYC).", "r²SCAN relaxation and search for lower states, in the DFT code (108 atoms): 733 s on 16 vCPUs (Intel Xeon).", "RPBE relaxation and search for lower states of the perfect supercell, in the DFT code (108 atoms): 187 s on 16 vCPUs (AMD EPYC).", "RPBE relaxation and search for lower states, in the DFT code (108 atoms): 408 s on 16 vCPUs (Intel Xeon)."]}